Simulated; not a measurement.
{"formula": "TlUH2Cl8", "space_group": "P-1", "property": "electric field gradients and quadrupole couplings", "method": {"name": "r²SCAN+rVV10", "program": "dft", "known_error": "In our tests on 74 crystals, none a known magnet or with a U, 83 quadrupole couplings lay typically 10% from the measured ones, but small ones can be far off, and in four salts with nearly degenerate d orbitals Fe's Mössbauer splittings were mostly 1.6 to 3 times too large."}, "notes": ["The gradients are for atoms at rest. Vzz is the tensor's principal value of largest size. A coupling is the size of eQVzz/h, for the isotope's tabulated quadrupole moment Q (Stone, IAEA, INDC(NDS)-0833, 2021). A site's number counts its element's sites in the structure's order.", "Spin–orbit coupling is left out, which can move the gradients at and beside Tl and U. In our tests it moved some heavy elements' by next to nothing, and Bi's in Bi₂Se₃ by over half.", "We haven't compared a gradient at Tl with measurement, so the known error doesn't cover it.", "The gradients are those of the magnetic state, whose order, uneven filling of the orbitals or slight distortion can give a site a gradient or an asymmetry that the structure's symmetry forbids. Where it makes a site's atoms differ, the largest is given. An NQR line leaves out the hyperfine field of that order, which would split it.", "Our tests had no ²H.", "The remaining notes are on the crystal's structure and ground state.", "A partly filled 5f shell has several states in r²SCAN, and a calculation can end in one that is up to 0.1 eV per atom above the lowest, with another gap and another ranking of the magnetic orders. In our tests against measurement, r²SCAN bound uranium's fluorides and chlorides too strongly, by 0.06 to 0.24 eV per atom, and most at its highest valences.", "The ground state's moments on uranium are the spins alone, without the orbital moments that spin–orbit coupling brings. The real moments on uranium, and their order, may be quite different, or they may vanish.", "r²SCAN puts the filled 5f levels of uranium too high and the empty ones too low, so the real gap may be much wider than r²SCAN's, as it was by 1.5 to 2 eV in our tests of three dioxides.", "With spin–orbit coupling a gap in r²SCAN+rVV10 is usually too narrow, so it needn't be nearer the real one than the gap without.", "r²SCAN+rVV10 can choose the wrong magnetic order, or give one to a crystal that really has none."], "caution": "The crystal's structure or ground state is in some doubt; see the notes after the results.", "structure": {"cell": {"a": 6.35, "b": 6.306, "c": 8.893, "alpha": 82.92, "beta": 72.71, "gamma": 78.17}, "sites": [["Tl", "1a", 0, 0, 0], ["U", "1b", 0, 0, 0.5], ["H", "2i", 0.2958, 0.5516, 0.7358], ["Cl", "2i", 0.2452, 0.1049, 0.6464], ["Cl", "2i", 0.2422, 0.6302, 0.4745], ["Cl", "2i", 0.2433, 0.129, 0.2353], ["Cl", "2i", 0.2971, 0.5131, 0.8822]], "relaxed_in": "r²SCAN+rVV10", "starting_structure": "a calculated one from the Alexandria database"}, "values": {"sites": {"Tl": {"Vzz_1e21_V_per_m2": -9.32, "asymmetry": 0.52}, "U": {"Vzz_1e21_V_per_m2": null}, "H": {"Vzz_1e21_V_per_m2": 2.34, "asymmetry": 0.02, "isotope": "2H", "quadrupole_coupling_size_MHz": 0.162, "highest_NQR_line_MHz": 0.122}, "Cl1": {"Vzz_1e21_V_per_m2": 4.34, "asymmetry": 0.72, "Vzz_axis": "towards a neighbouring U", "isotope": "35Cl", "quadrupole_coupling_size_MHz": 8.58, "highest_NQR_line_MHz": 4.64}, "Cl2": {"Vzz_1e21_V_per_m2": 4.49, "asymmetry": 0.66, "Vzz_axis": "towards a neighbouring U", "isotope": "35Cl", "quadrupole_coupling_size_MHz": 8.86, "highest_NQR_line_MHz": 4.74}, "Cl3": {"Vzz_1e21_V_per_m2": 4.5, "asymmetry": 0.66, "Vzz_axis": "towards a neighbouring U", "isotope": "35Cl", "quadrupole_coupling_size_MHz": 8.89, "highest_NQR_line_MHz": 4.76}, "Cl4": {"Vzz_1e21_V_per_m2": 29.7, "asymmetry": 0.11, "Vzz_axis": "towards a neighbouring H", "isotope": "35Cl", "quadrupole_coupling_size_MHz": 58.6, "highest_NQR_line_MHz": 29.4}}}, "ground_state": {"method": "r²SCAN+rVV10", "program": "dft", "energy_above_hull_meV_per_atom": 13, "magnetic_order": "ferromagnetic", "kind_of_order_is_decided_in_this_method": false}, "notes_on_the_results": {"notes": ["In 10²¹ V/m², Vzz comes out as +7.83 (asymmetry 0.50) at U. That isn't given as a value, since the f shell may be partly filled, and this calculation can't be relied on for which of its orbitals are filled.", "By Löwdin's projections, Cl2's p orbital along the axis of Vzz holds 1.68 electrons, and the two across it 1.80 each on average; Cl3's p orbital along the axis of Vzz holds 1.69 electrons, and the two across it 1.80 each on average; Cl4's p orbital along the axis of Vzz holds 1.39 electrons, and the two across it 1.95 each on average. These counts move charge from anions to cations, so they compare only between sites with like neighbours, and to about 0.03 electron. In our tests such counts followed large changes of a gradient, but not always those of about 10%.", "The remaining notes are on the crystal's structure and ground state.", "The magnetic order is undecided, since the lowest states are too close to rank with confidence."]}, "run_times": {"this_property": ["r²SCAN+rVV10 single point with electric field gradients (12 atoms, 120 k-points, spin-polarised): 26 s on 16 vCPUs (AMD EPYC).", "r²SCAN+rVV10 single point (12 atoms, 120 k-points, spin-polarised): 50 s on 16 vCPUs (Intel Xeon).", "Together these used 20 vCPU-minutes."]}}